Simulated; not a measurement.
{"formula": "RbTiVBr6", "space_group": "C2/c", "property": "relaxed structure and formation energy", "method": {"name": "r²SCAN+U+rVV10 (U = 1.4 eV on Ti and 1 eV on V)", "program": "dft", "known_error": "On oxides and halides with a U in our tests, it missed measured formation enthalpies by 0.03 eV per atom and volumes by 2% on average. Its competing phases and elements may have used any of our builds. Put on one zero, their energies agreed within 0.13 meV per atom in nine of ten, but about one magnetic run in fifty ended in another state."}, "notes": ["A learned potential took the relaxation's first steps, and DFT finished it. No distortion of lower symmetry was looked for, except any that an order of spins or orbitals brings, so the crystal may be unstable against one.", "The hull is built from a list of measured and predicted phases of these elements, in the same method. Most of those were relaxed by a learned potential and then loosely by DFT, which in a few left the potential's cell as it was.", "The energies of the metals with a U, and of O₂, F₂ and Cl₂, each have a shift that is fitted to measured formation enthalpies.", "A label such as Br1 counts that element's sites, in the structure's order.", "The crystal's structure is within 0.1 Å of space group P-31c.", "The formation energy is relative to bcc Rb, Ti's fitted energy, V's fitted energy and solid Br₂.", "Our list of phases has no other structure of this formula, so none was compared.", "In our tests on five chlorides and bromides, the gap in r²SCAN with a U was up to 1.5 eV too narrow.", "r²SCAN+U+rVV10 can choose the wrong magnetic order, or give one to a crystal that really has none.", "With a U, an order of the d orbitals can distort a crystal far more than it really does."], "caution": "Some of these results are doubtful; see the notes after them.", "values": {"formation_energy_eV_per_atom": -1.467, "energy_above_hull_meV_per_atom": 40, "band_gap_eV": 1.24, "gap_is_direct": false, "least_direct_gap_eV": 1.25, "density_g_per_cm3": 3.68, "volume_Å3_per_atom": 33.25, "magnetic_order": "ferromagnetic", "kind_of_order_is_decided_in_this_method": false, "net_moment_μB_per_formula_unit": 4.0, "dimensions_of_bonding": 3, "is_polar": false, "nearest_neighbours_Å": {"Ti–Br": 2.59, "V–Br": 2.63, "Rb–Br": 3.36}, "neighbours": {"Rb": "6 Br (2 at 3.36, 2 at 3.37 and 2 at 3.38 Å) [RbBr₆ octahedron, angles 79 to 101°]", "Ti": "6 Br (2 at 2.59, 2 at 2.60 and 2 at 2.61 Å) [TiBr₆ octahedron, angles 84 to 96°]", "V": "6 Br (2 at 2.63 and 4 at 2.64 Å) [VBr₆ octahedron, angles 82 to 97°]", "Br1": "1 Ti at 2.60 Å, 1 V at 2.64 Å (Ti–Br–V 97°) and 1 Rb at 3.37 Å", "Br2": "1 Ti at 2.59 Å, 1 V at 2.64 Å (Ti–Br–V 96°) and 1 Rb at 3.38 Å", "Br3": "1 Ti at 2.61 Å, 1 V at 2.63 Å (Ti–Br–V 96°) and 1 Rb at 3.36 Å"}, "shortest_distances_of_other_pairs_Å": {"Ti–V": 3.89}, "lowest_mixture_of_other_formulas": [{"formula": "Rb3Ti2Br9", "space_group": "Cmc2_1", "share_of_atoms": 0.518, "formation_energy_eV_per_atom": -1.718, "structure_is_by_analogy": true}, {"formula": "VBr2", "space_group": "P-3m1", "share_of_atoms": 0.333, "formation_energy_eV_per_atom": -1.209, "structure_is_from": "the Materials Project"}, {"formula": "TiBr3", "space_group": "P-1", "share_of_atoms": 0.148, "formation_energy_eV_per_atom": -1.432, "structure_is_from": "the Materials Project"}], "energy_above_that_mixture_meV_per_atom": 40}, "structure": {"cell": {"a": 6.762, "b": 11.699, "c": 15.13, "beta": 90.14}, "sites": [["Rb", "4a", 0, 0, 0], ["Ti", "4e", 0, 0.3331, 0.25], ["V", "4e", 0, 0.6685, 0.25], ["Br", "8f", 0.1352, 0.4985, 0.3481], ["Br", "8f", 0.1788, 0.1845, 0.3483], ["Br", "8f", 0.1868, 0.1823, 0.85]], "relaxed_in": "r²SCAN+U+rVV10 (U = 1.4 eV on Ti and 1 eV on V)", "before_relaxation": {"source": "a calculated one from the Alexandria database", "space_group": "P-31c", "cell": {"a": 6.829, "c": 15.53}, "sites": [["Rb", "2b", 0, 0, 0], ["Ti", "2c", "1/3", "2/3", 0.25], ["V", "2d", "2/3", "1/3", 0.25], ["Br", "12i", 0.0004, 0.373, 0.1541]]}}, "notes_on_the_results": {"notes": ["Another state ties with parallel spins, which are shown by convention.", "The crystal's relaxation began in space group P-31c with 18 atoms in the primitive cell, and didn't keep that symmetry.", "Through its 6 Br, Ti shares edges with 3 V. Through its 6 Br, V shares edges with 3 Ti. That count leaves out Rb.", "The magnetic order is undecided, since the lowest states are too close to rank with confidence.", "The gap depends on the order: in r²SCAN+U+rVV10 and on the same k-points, another state, with opposed spins and no net moment, has a gap that is 0.06 eV wider.", "Occupations of the d shells' natural orbitals, out of 1 for each spin, with U = 1.4 eV on Ti and 1 eV on V: Ti, majority 0.99, 0.29, 0.26, 0.11, 0.10 and minority 0.23, 0.22, 0.08 × 2, 0.06; V, majority 0.99 × 2, 0.98, 0.17 × 2 and minority 0.13 × 2, 0.03 × 3.", "The electrons with a U may settle in several states, and this is the lowest that a search found in this cell. The orbitals with a U have less symmetry than the starting structure, and the atoms were free to follow.", "The band gap is indirect, from a point near k = (0.25, 0.67, −0.17) to a point near k = (0.5, 0, 0.33). Both edges of the gap belong to the majority spin. The least direct gap within one spin lies at a point near k = (0.5, 0, 0.33). Here k is in the reciprocal axes of the conventional cell."]}, "run_times": {"relaxation_and_ground_state": ["The learned potential PET-OMat, first guess at the structure, which DFT may not use (18 atoms): 13 s on 4 vCPUs (Intel Xeon).", "r²SCAN+U+rVV10 single point, 28 runs (spin-polarised): from 8 s (18 atoms, 16 k-points) to 54 s (72 atoms, 8 k-points, light settings) on 16 vCPUs, summing to 11 min.", "r²SCAN+U+rVV10 single point, 3 runs (18 atoms, light settings): from 20 s (16 k-points) to 53 s (12 k-points, spin-polarised) on 4 vCPUs (Intel Xeon), summing to 94 s.", "r²SCAN+U+rVV10 search for the lowest filling of the orbitals, 3 runs (18 atoms, 9 k-points, spin-polarised, light settings): 56 s to 17 min each on 4 vCPUs (Intel Xeon), summing to 32 min.", "r²SCAN+U+rVV10 relaxation, 5 runs (18 atoms, spin-polarised): from 31 s (72 k-points, 2 steps) to 71 s (16 k-points, 7 steps) on 16 vCPUs, summing to 3.7 min.", "r²SCAN+U+rVV10 single point with band energies, 2 runs (18 atoms, 72 k-points, spin-polarised): 38 s (bands at 33 k-points) and 51 s (bands at 45 k-points) on 16 vCPUs (Intel Xeon).", "Together these used 6.6 vCPU-hours."]}}